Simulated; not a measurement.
{"formula": "RaFeAtO6", "space_group": "P312", "property": "orbital make-up of the electronic states", "method": {"name": "r²SCAN+U (U = 2.5 eV on Fe), with Löwdin's projections of the states", "program": "our DFT code", "known_error": "In our tests on eleven compounds of Cr to Ni, VASP's U, which acts on other orbitals than our DFT code's, gave the d states 1 to 9 points more of the valence edge, in one made the lowest empty state another band's, and moved the d states' centre up by up to 0.4 eV and the anion's p down by up to 0.6 in the five where those were compared, while another choice of orbitals often changes a share by 10 to 60% of itself."}, "notes": ["Our DFT code projects the states on free atoms' orbitals, made orthogonal by Löwdin's method, and our own script averages over energy, so counts and shares are approximate.", "A shell's centre is the mean energy of the middle 80% of its filled states, over all its element's atoms, and its marks are the means around their 10% and 90% points. Its count includes its share of the bonds, so a formally empty shell has one too.", "What a shell has below the lowest energy that is counted, as in the 2s bands of N, O and F, is left out, so its count can be short.", "Energies are from the valence-band top, and states are counted down to −12 eV. A shell may have gaps between its marks, so its centre is a mean and needn't be a level. Weight in a distant band can pull a mark far out, and the centre too.", "The U lowers the filled states of the shell that it acts on and raises the empty ones, so these figures depend on its size.", "The shares of the highest filled and the lowest empty state are means over any states that are degenerate with them. Those within 0.3 eV can differ, since a flatter band nearby can outweigh that state.", "The rest of the states lies in shells that aren't named, such as most elements' outer s, or in no orbital, as between the atoms. Most metals' empty p shells aren't projected on, so their neighbours' counts and shares take in part of that weight.", "The empty d shell of Ra is projected on for the shares, and not for the counts.", "The d shell of Ra is wide enough to take in part of the neighbours' states, so its weight in the filled states can be too high.", "These states are calculated without spin–orbit coupling, which would split At 6p.", "The remaining notes are on the crystal's structure and ground state.", "Nearly all the compounds of At and Ra from which the hull is built are copies of like elements' compounds, so a missing competing phase is likelier than usual.", "Spin–orbit coupling, left out unless a result names it, is strong in At. In our r²SCAN tests it raised four astatides' formation energies by 0.2 eV per At atom, lowered KAtF₄'s by as much, and narrowed the astatides' gaps by up to 0.9 eV.", "In our tests on oxides, the gap in r²SCAN with a U missed measured ones by 0.5 eV on average, and was about as often too wide as too narrow.", "r²SCAN+U can choose the wrong magnetic order, or give one to a crystal that really has none."], "structure": {"cell": {"a": 5.385, "c": 5.96}, "sites": [["Ra", "1a", 0, 0, 0], ["Fe", "1d", "1/3", "2/3", 0.5], ["At", "1f", "2/3", "1/3", 0.5], ["O", "6l", 0.3914, 0.0048, 0.6913]], "relaxed_in": "r²SCAN+U (U = 2.5 eV on Fe)", "starting_structure": "a guess, made by putting other elements into another crystal's structure, with its cell estimated from like compounds, by learned potentials and a fit to DFT's volumes"}, "values": {"filled_shells": {"Fe 3d": {"electrons_per_atom": 5.6, "centre_eV": -5.47, "lower_mark_eV": -6.7, "upper_mark_eV": -1.6}, "At 6p": {"electrons_per_atom": 1.5, "centre_eV": -5.52, "lower_mark_eV": -6.7, "upper_mark_eV": -4.3}, "O 2p": {"electrons_per_atom": 5.0, "centre_eV": -2.32, "lower_mark_eV": -5.4, "upper_mark_eV": -0.9}}, "shares_within_0.3_eV_of_the_valence_band_top_percent": {"O 2p": 81, "Fe 3d": 14, "Ra 6d": 1, "the rest": 3}, "shares_within_0.3_eV_of_the_conduction_band_bottom_percent": {"O 2p": 61, "Fe 3d": 10, "the rest": 28}, "shares_of_the_highest_filled_state_percent": {"O 2p": 82, "Fe 3d": 14, "Ra 6d": 1, "the rest": 3}, "shares_of_the_lowest_empty_state_percent": {"O 2p": 58, "Fe 3d": 9, "the rest": 33}}, "ground_state": {"method": "r²SCAN+U", "program": "our DFT code", "energy_above_hull_meV_per_atom": 40, "magnetic_order": "antiferromagnetic"}, "run_times": {"this_property": ["Our DFT code, r²SCAN+U single point with density of states, 2 runs (18 atoms, 7×7×7 k-mesh, 12×12×12 k-mesh for the density of states, spin-polarised): 7.3 to 7.4 min each on 16 vCPUs (Intel Xeon).", "Of these, the runs added for the analysis of the shells (methods run: r²SCAN+U) used 2.0 vCPU-hours.", "Of these, the runs added for the analysis of the band edges (methods run: r²SCAN+U) used 2.0 vCPU-hours.", "A calculation may also rest on runs that weren't added for it."]}}